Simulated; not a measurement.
{"formula": "Cu(BF4)F", "space_group": "C2/c", "property": "magnetic ordering temperature, exchange couplings and magnons", "method": {"name": "r²SCAN+U (U = 3 eV on Cu) fit to collinear orders' energies, with a classical Monte Carlo", "program": "The DFT code and UppASD 6.0.2", "known_error": "Our tests had too few crystals with such spins to give its error."}, "notes": ["These values belong to the calculated collinear order, which may well not be the real one, and another order would have others.", "The couplings are from the energies of collinear orders, with the relaxed crystal held. 16 runs were made, in cells of up to 28 atoms. The k-meshes have 30 to 63 points.", "The Curie–Weiss temperature is much rougher than an ordering temperature, and can have the wrong sign where couplings compete.", "With the same couplings, quantum spins S would have mean-field and Curie–Weiss temperatures (S + 1)/S times as large as these classical ones.", "With a U the couplings and magnons may still be too strong. Classical spins order too low, which can hide that in the temperature.", "The remaining notes are on the crystal's structure and ground state.", "In our tests on five chlorides and bromides, the gap in r²SCAN with a U was up to 1.5 eV too narrow. We have tested no fluoride, whose gap may be several eV too narrow.", "r²SCAN+U can choose the wrong magnetic order, or give one to a crystal that really has none."], "caution": "Some of these results are doubtful; see the notes after them.", "values": {"neel_temperature_K": null}, "structure": {"cell": {"a": 6.851, "b": 8.025, "c": 6.832, "beta": 115.12}, "sites": [["Cu", "4a", 0, 0, 0], ["B", "4e", 0, 0.3356, 0.25], ["F", "4e", 0, 0.9122, 0.25], ["F", "8f", 0.0909, 0.2331, 0.1426], ["F", "8f", 0.1609, 0.4345, 0.4006]], "relaxed_in": "r²SCAN+U (U = 3 eV on Cu)", "starting_structure": "a calculated one from the Alexandria database"}, "ground_state": {"method": "r²SCAN+U", "program": "dft", "energy_above_hull_meV_per_atom": 0, "magnetic_order": "antiferromagnetic"}, "notes_on_the_results": {"notes": ["Without a U, this fit gave KCuF₃ five times its measured temperature, so with spins on Cu none of the figures below is given as a value.", "They are fitted to E = −Σ J e·e over pairs of unit vectors, so a positive J favours parallel spins. There are 7 couplings, out to 6.9 Å, which take in those of longer bonds. Of the couplings, 1 is too small to tell from none, and taken as none. The fit misses the energies by 0.00 meV per spin, where those energies span 12 meV per spin. The spins are Cu 1.0 μB, by the orders' net moments.", "The chief couplings in meV, each with the first atom's number of such neighbours and how their spins lie: Cu–Cu −6.05 (2 at 3.42 Å, opposed), −0.07 (2 at 5.28 Å, parallel), 0.00 (2 at 5.28 Å, parallel), +0.01 (4 at 5.44 Å, opposed), 0.00 (2 at 6.22 Å, opposed), +0.10 (2 at 6.83 Å, parallel).", "All of one atom's couplings add up to: Cu +12.1 meV. In such a sum each counts as positive where it favours this order. In the model, parallel spins lie 12 meV per spin above this order, with the structure held.", "Cooled in UppASD, the model ends in another collinear order, 0.16 meV per spin below this order. That gain is 2.6% of the cooled state's energy. In that state the Cu–Cu pairs at 5.28 Å that are parallel in this order have a mean cosine of −1.00, and the Cu–Cu pairs at 5.44 Å that are opposed in this order have a mean cosine of +1.00.", "In a classical Monte Carlo (UppASD) the cooled state orders at 7.6 K, against 48 K in mean field. That state isn't the collinear order that was calculated. Its couplings of over a twentieth of the strongest join the spins only into chains. The Monte Carlo's figure then rests on what little holds the order together, and on the shape of the sample that was simulated, so it isn't given as a value. Whether and where the real crystal orders would also depend on quantum fluctuations and on the anisotropy, which is left out. The Curie–Weiss temperature is −46 K.", "The remaining notes are on the crystal's structure and ground state.", "Learned potentials relaxed some other structures of this formula and put them higher, and DFT didn't calculate them, so one may still be lower."]}, "run_times": {"this_property": ["r²SCAN+U single point, 2 runs (14 atoms, 63 k-points, spin-polarised): 15 to 17 s each on 4 vCPUs (AMD EPYC).", "r²SCAN+U single point, 14 runs (28 atoms, spin-polarised): from 11 s to 18 s (both of those: 30 k-points) on 16 vCPUs (AMD EPYC), summing to 3.2 min.", "UppASD, classical Heisenberg Monte Carlo temperature scan with the model's ground state (2 spins and 14 couplings per cell, supercells of some thousands of spins): 36 s on 16 vCPUs (Intel Xeon).", "Together these used 63 vCPU-minutes."]}}